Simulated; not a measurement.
{"formula": "Y7RuI12", "space_group": "R-3", "property": "Bader charges", "method": {"name": "r²SCAN+rVV10, with Bader's analysis of the density", "program": "our DFT code", "known_error": "In our tests on over 100 crystals, our DFT code's and VASP's mean charges of an element differed by 0.01 e in the median, and by about 0.3 e at most, in perchlorates, where our DFT code's match a calculation with all the electrons."}, "notes": ["Sites are numbered by element in the order of the structure's list, and are given only where an element's atoms differ by 0.05 e or more.", "A Bader charge is not an oxidation state: in a salt it's usually smaller, and in an alloy it also counts how the atoms share the space.", "Our own script averages the atoms' charges, and gives any maximum of the density on a bond between two like atoms of a non-metal or metalloid to those atoms.", "Electrons between the atoms, as in an electride, count as an atom's unless the density has a maximum there.", "The values leave out spin–orbit coupling.", "The remaining notes are on the crystal's structure and ground state.", "Without a U, r²SCAN+rVV10 can turn an insulating oxide or halide with moments into a metal.", "r²SCAN+rVV10 can give a metal moments that are too large, or that the real one lacks, and can choose the wrong order."], "caution": "The crystal's structure or ground state is in some doubt; see the notes after the results.", "values": {"mean_charges_e": {"Y": 1.7, "Ru": -3.19, "I": -0.73}, "charges_of_unlike_sites_e": {"Y1": 1.91, "Y2": 1.67}, "mean_basin_volumes_Å3": {"Y": 17.2, "Ru": 39.4, "I": 48.0}}, "structure": {"cell": {"a": 15.468, "c": 10.7}, "sites": [["Y", "3a", 0, 0, 0], ["Y", "18f", 0.0449, 0.1608, 0.3613], ["Ru", "3b", 0, 0, 0.5], ["I", "18f", 0.0152, 0.5867, 0.1614], ["I", "18f", 0.0506, 0.1803, 0.8381]], "relaxed_in": "r²SCAN+rVV10", "starting_structure": "a calculated one from the Materials Cloud three-dimensional crystals database, as copied in the data set Massive Atomic Diversity"}, "ground_state": {"method": "r²SCAN+rVV10", "program": "our DFT code", "energy_above_hull_meV_per_atom": 0, "magnetic_order": "ferromagnetic", "kind_of_order_is_decided_in_this_method": false}, "notes_on_the_results": {"notes": ["The remaining notes are on the crystal's structure and ground state.", "The magnetic order is undecided, since a rougher run with opposed spins, which are slight within the atomic spheres, ended near or below parallel spins and wasn't followed up."]}, "run_times": {"this_property": ["Our DFT code, r²SCAN+rVV10 single point with Bader charges (20 atoms, 5×5×5 k-mesh, spin-polarised): 98 s on 16 vCPUs (AMD EPYC)."]}}